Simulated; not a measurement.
{"formula": "Ni12GaB5", "space_group": "Immm", "property": "relaxed structure and formation energy", "method": {"name": "r²SCAN", "program": "dft", "known_error": "On alloys and other crystals with few anions or none in our tests, it missed measured formation enthalpies by 0.05 eV per atom and volumes by 1.5% on average. Its competing phases and elements may have used any of our builds. Put on one zero, their energies agreed within 0.13 meV per atom in nine of ten, but about one magnetic run in fifty ended in another state."}, "notes": ["A learned potential took the relaxation's first steps, and DFT finished it. No distortion of lower symmetry was looked for, except any that an order of spins or orbitals brings, so the crystal may be unstable against one.", "The hull is built from a list of measured and predicted phases of these elements, in the same method. Most of those were relaxed by a learned potential and then loosely by DFT, which in a few left the potential's cell as it was.", "In our tests the cohesive energies of 22 transition metals missed by 0.4 eV per atom on average, and a compound carries its elements' errors in proportion.", "The states at the Fermi level are averaged over about 0.1 eV.", "A label such as Ni1 counts that element's sites, in the structure's order.", "Our list of phases has no other structure of this formula, so none was compared."], "values": {"formation_energy_eV_per_atom": -0.267, "energy_above_hull_meV_per_atom": 39, "cohesive_energy_eV_per_atom": 5.25, "band_gap_eV": 0.0, "states_at_fermi_level_per_eV_per_atom": 0.44, "unenhanced_sommerfeld_coefficient_mJ_per_K2_per_mol_of_atoms": 1.04, "density_g_per_cm3": 8.33, "volume_Å3_per_atom": 9.17, "magnetic_order": "none", "dimensions_of_bonding": 3, "is_polar": false, "nearest_neighbours_Å": {"B–B": 1.78, "Ni–B": 1.97, "Ni–Ga": 2.4}, "neighbours": {"Ni1": "3 B (1 at 2.01, 1 at 2.09 and 1 at 2.39 Å, the nearest two 69° apart), 1 Ga at 2.40 Å and 9 Ni at 2.46 to 2.65 Å", "Ni2": "3 B (1 at 1.97 and 2 at 2.07 Å), 1 Ga at 2.45 Å and 10 Ni at 2.46 to 2.71 Å", "Ni3": "4 B (2 at 2.08, 1 at 2.18 and 1 at 2.24 Å), 9 Ni at 2.43 to 2.71 Å and 1 Ga at 2.55 Å", "Ga": "12 Ni (4 at 2.40, 4 at 2.45 and 4 at 2.55 Å) [icosahedron]", "B1": "8 Ni (4 at 2.09 and 4 at 2.24 Å) and 2 B at 2.33 Å", "B2": "8 Ni (2 at 2.01, 4 at 2.07 and 2 at 2.18 Å) and 2 B at 2.01 and 2.33 Å", "B3": "1 B at 1.78 Å and 8 Ni (2 at 1.97, 4 at 2.08 and 2 at 2.39 Å)"}, "lowest_mixture_of_other_formulas": [{"formula": "Ni20Ga3B6", "space_group": "Fm-3m", "share_of_atoms": 0.418, "formation_energy_eV_per_atom": -0.319, "structure_is_from": "the Materials Project"}, {"formula": "Ni2B", "space_group": "I4/mcm", "share_of_atoms": 0.401, "formation_energy_eV_per_atom": -0.288, "structure_is_from": "the Materials Project"}, {"formula": "Ni27Ga3B14", "space_group": "P2_1/m", "share_of_atoms": 0.181, "formation_energy_eV_per_atom": -0.314}], "energy_above_that_mixture_meV_per_atom": 39}, "structure": {"cell": {"a": 6.63, "b": 6.661, "c": 7.471}, "sites": [["Ni", "8l", 0, 0.1864, 0.2743], ["Ni", "8m", 0.3122, 0, 0.1764], ["Ni", "8n", 0.2162, 0.3173, 0], ["Ga", "2a", 0, 0, 0], ["B", "2c", 0.5, 0.5, 0], ["B", "4h", 0, 0.3492, 0.5], ["B", "4j", 0.5, 0, 0.3811]], "relaxed_in": "r²SCAN", "before_relaxation": {"source": "a calculated one from the Alexandria database", "space_group": "Immm", "cell": {"a": 6.707, "b": 6.747, "c": 7.525}, "sites": [["Ni", "8l", 0, 0.1862, 0.2755], ["Ni", "8m", 0.3125, 0, 0.1772], ["Ni", "8n", 0.2164, 0.3176, 0], ["Ga", "2a", 0, 0, 0], ["B", "2c", 0.5, 0.5, 0], ["B", "4h", 0, 0.3509, 0.5], ["B", "4j", 0.5, 0, 0.3823]]}}, "notes_on_the_results": {"notes": ["The formation energy is relative to ferromagnetic fcc Ni, α-Ga and α-rhombohedral B.", "The relaxed crystal is itself among the listed phases, one from Alexandria.", "No lower state came from starting with parallel or opposed spins."]}, "run_times": {"relaxation_and_ground_state": ["The learned potential PET-OMat, first guess at the structure, which DFT may not use (18 atoms): 6 s on 4 vCPUs (AMD EPYC).", "r²SCAN single point, 2 runs (18 atoms): 16 s (192 k-points, light settings) and 26 s (4×4×4 k-mesh, spin-polarised) on 4 vCPUs (Intel Xeon).", "r²SCAN single point, 10 runs: from 8 s to 33 s (both of those: 18 atoms, 192 k-points, spin-polarised, light settings) on 16 vCPUs, summing to 2.5 min.", "r²SCAN relaxation (18 atoms, 6×6×6 k-mesh, 8 steps): 12 s on 16 vCPUs (AMD EPYC).", "r²SCAN single point with band energies (18 atoms, 288 k-points, bands at 244 k-points): 19 s on 16 vCPUs (AMD EPYC).", "Together these used 52 vCPU-minutes."]}}